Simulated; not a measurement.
{"material": "amorphous Ge₀.₉Si₀.₁O₂ on 4H-SiC", "family": "amorphous insulators on GaN and silicon carbide", "design": {"channel": "4H-SiC", "host": "Ge", "guest": "Si", "share": 0.1, "nitrogen": 0}, "what": "one periodic stack of amorphous Ge₀.₉Si₀.₁O₂ and 4H-SiC(0001), with two interfaces", "formula": "C120Ge32H24O84Si124", "method": "Quenched from the melt with the learned potential PET-MAD, and partly relaxed in r²SCAN with the channel's inner planes held. The barriers use this stack's line-up, HSE06 edges for the channel, and dielectric-dependent PBE0 edges for the vibrating glass. The channel is two mirrored halves, whose backs are capped with hydrogen and face each other across a gap.", "check_against_measurements": {"summary": "Barriers for holes were compared with 18 photoemission values from three groups, mostly of simple oxides on GaN. A change of insulator within one group's values was 0.63 eV off, against 1.03 eV for predicting no change, but among the metal oxides alone it was hardly better than predicting no change. Barriers for electrons failed the same check (1.6 eV off, no better than no change), and oxynitrides, the interface's own dipole and the other properties are unchecked.", "properties": {"barrier for holes": {"bar": "missed, with an error in a change of 0.63 eV, where 0.5 was allowed and predicting no change gives 1.03", "least_change_taken_as_resolved": "0.65 eV"}}, "failed": {"barrier for electrons": "an error in a change of 1.63 eV, against a bar of 0.50 and 1.60 for predicting no change"}}, "known_limit": "Against 12 measured cases on GaN and SiC, ten of this method's conduction edges were within about 0.8 eV, as often high as low. MgO's was about 3 eV too low, and that of an oxide of Al and Ti 1.5 eV too high. So a change in the barrier for electrons between insulators was no better than predicting none.", "caveats": ["By our own rule, a cell is partly crystallised if its cations' strongest Bragg peak is over half a perfect crystal's. Glassy ones have 0.15 to 0.4 of it, and some lie between.", "The hybrid's gaps of these glasses can miss those of real films by about 2 eV either way. Silica's is 9.9 eV against a measured 8.9 (Afanas'ev and Stesmans, 2000), and MgO's barriers on GaN are 2.3 eV for holes and 0.1 for electrons, against a measured 1.2 and 2.8 (Supardan and colleagues, 2019)."], "quench_ps": 14.1, "partly_crystallised": false, "strongest_bragg_peak_of_the_cations": 0.284, "barriers_ev": {"electrons": 0.164, "holes": 3.96}, "r2scan_gap_at_one_k_point_ev": 0.669, "largest_force_left_ev_angstrom": 0.071, "structure_from_learned_potential": {"lattice_angstrom": [[9.228, 5.328, 0.0], [-9.228, 5.328, 0.0], [0.0, 0.0, 48.395]], "sites_fractional": [["Si", 0.0004, 0.499, 0.5667], ["Si", 0.1678, 0.8285, 0.5661], ["Si", 0.0017, 0.0006, 0.5606], ["Si", 0.16, 0.3357, 0.569], ["Si", 0.3391, 0.6718, 0.5671], ["Si", 0.3496, 0.1729, 0.5695], ["Si", 0.4986, 0.5036, 0.5649], ["Si", 0.6647, 0.8297, 0.5642], ["Si", 0.5002, 0.9946, 0.5659], ["Si", 0.6696, 0.3381, 0.5634], ["Si", 0.8223, 0.6613, 0.5673], ["Si", 0.8255, 0.1666, 0.5661], ["C", 0.1682, 0.6646, 0.5531], ["C", 0.3333, 0.0003, 0.5546], ["C", 0.1725, 0.17, 0.5574], ["C", 0.3276, 0.4983, 0.5541], ["C", 0.5017, 0.833, 0.5514], ["C", 0.5002, 0.3363, 0.5523], ["C", 0.6654, 0.6663, 0.5514], ["C", 0.8346, 0.0016, 0.5535], ["C", 0.6624, 0.1655, 0.5522], ["C", 0.8379, 0.5049, 0.5528], ["C", 0.9975, 0.8304, 0.5549], ["C", 0.9959, 0.3304, 0.5534], ["Si", 0.1674, 0.666, 0.5144], ["Si", 0.3339, 0.0005, 0.5149], ["Si", 0.169, 0.1683, 0.5149], ["Si", 0.3315, 0.4999, 0.5149], ["Si", 0.4995, 0.8327, 0.5136], ["Si", 0.4995, 0.3334, 0.514], ["Si", 0.666, 0.6659, 0.5135], ["Si", 0.8333, 0.0004, 0.5137], ["Si", 0.6658, 0.1663, 0.5139], ["Si", 0.8345, 0.5013, 0.5142], ["Si", 0.9991, 0.8319, 0.5142], ["Si", 0.9995, 0.3335, 0.5146], ["C", 0.1667, 0.5, 0.5013], ["C", 0.3333, 0.8333, 0.5013], ["C", 0.1667, 1.0, 0.5013], ["C", 0.3333, 0.3333, 0.5013], ["C", 0.5, 0.6667, 0.5013], ["C", 0.5, 0.1667, 0.5013], ["C", 0.6667, 0.5, 0.5013], ["C", 0.8333, 0.8333, 0.5013], ["C", 0.6667, 1.0, 0.5013], ["C", 0.8333, 0.3333, 0.5013], ["C", 0.0, 0.6667, 0.5013], ["C", 0.0, 0.1667, 0.5013], ["Si", 0.1667, 0.5, 0.4622], ["Si", 0.3333, 0.8333, 0.4622], ["Si", 0.1667, 1.0, 0.4622], ["Si", 0.3333, 0.3333, 0.4622], ["Si", 0.5, 0.6667, 0.4622], ["Si", 0.5, 0.1667, 0.4622], ["Si", 0.6667, 0.5, 0.4622], ["Si", 0.8333, 0.8333, 0.4622], ["Si", 0.6667, 1.0, 0.4622], ["Si", 0.8333, 0.3333, 0.4622], ["Si", 0.0, 0.6667, 0.4622], ["Si", 0.0, 0.1667, 0.4622], ["C", 0.1667, 0.6667, 0.4492], ["C", 0.3333, 0.0, 0.4492], ["C", 0.1667, 0.1667, 0.4492], ["C", 0.3333, 0.5, 0.4492], ["C", 0.5, 0.8333, 0.4492], ["C", 0.5, 0.3333, 0.4492], ["C", 0.6667, 0.6667, 0.4492], ["C", 0.8333, 0.0, 0.4492], ["C", 0.6667, 0.1667, 0.4492], ["C", 0.8333, 0.5, 0.4492], ["C", 0.0, 0.8333, 0.4492], ["C", 0.0, 0.3333, 0.4492], ["Si", 0.1667, 0.6667, 0.4102], ["Si", 0.3333, 0.0, 0.4102], ["Si", 0.1667, 0.1667, 0.4102], ["Si", 0.3333, 0.5, 0.4102], ["Si", 0.5, 0.8333, 0.4102], ["Si", 0.5, 0.3333, 0.4102], ["Si", 0.6667, 0.6667, 0.4102], ["Si", 0.8333, 0.0, 0.4102], ["Si", 0.6667, 0.1667, 0.4102], ["Si", 0.8333, 0.5, 0.4102], ["Si", 0.0, 0.8333, 0.4102], ["Si", 0.0, 0.3333, 0.4102], ["C", 1.0, 0.5, 0.3973], ["C", 0.1667, 0.8333, 0.3973], ["C", 0.0, 0.0, 0.3973], ["C", 0.1667, 0.3333, 0.3973], ["C", 0.3333, 0.6667, 0.3973], ["C", 0.3333, 0.1667, 0.3973], ["C", 0.5, 0.5, 0.3973], ["C", 0.6667, 0.8333, 0.3973], ["C", 0.5, 1.0, 0.3973], ["C", 0.6667, 0.3333, 0.3973], ["C", 0.8333, 0.6667, 0.3973], ["C", 0.8333, 0.1667, 0.3973], ["Si", 1.0, 0.5, 0.3582], ["Si", 0.1667, 0.8333, 0.3582], ["Si", 0.0, 0.0, 0.3582], ["Si", 0.1667, 0.3333, 0.3582], ["Si", 0.3333, 0.6667, 0.3582], ["Si", 0.3333, 0.1667, 0.3582], ["Si", 0.5, 0.5, 0.3582], ["Si", 0.6667, 0.8333, 0.3582], ["Si", 0.5, 1.0, 0.3582], ["Si", 0.6667, 0.3333, 0.3582], ["Si", 0.8333, 0.6667, 0.3582], ["Si", 0.8333, 0.1667, 0.3582], ["C", 0.1667, 0.6667, 0.3451], ["C", 0.3333, 0.0, 0.3451], ["C", 0.1667, 0.1667, 0.3451], ["C", 0.3333, 0.5, 0.3451], ["C", 0.5, 0.8333, 0.3451], ["C", 0.5, 0.3333, 0.3451], ["C", 0.6667, 0.6667, 0.3451], ["C", 0.8333, 0.0, 0.3451], ["C", 0.6667, 0.1667, 0.3451], ["C", 0.8333, 0.5, 0.3451], ["C", 0.0, 0.8333, 0.3451], ["C", 0.0, 0.3333, 0.3451], ["H", 0.1667, 0.6667, 0.323], ["H", 0.3333, 0.0, 0.323], ["H", 0.1667, 0.1667, 0.323], ["H", 0.3333, 0.5, 0.323], ["H", 0.5, 0.8333, 0.323], ["H", 0.5, 0.3333, 0.323], ["H", 0.6667, 0.6667, 0.323], ["H", 0.8333, 0.0, 0.323], ["H", 0.6667, 0.1667, 0.323], ["H", 0.8333, 0.5, 0.323], ["H", 0.0, 0.8333, 0.323], ["H", 0.0, 0.3333, 0.323], ["Si", 0.0053, 0.5116, 0.9986], ["Si", 0.1688, 0.8349, 0.9989], ["Si", 0.0001, 0.0052, 0.0004], ["Si", 0.1645, 0.3389, 0.999], ["Si", 0.3361, 0.6773, 0.0004], ["Si", 0.332, 0.1726, 0.0006], ["Si", 0.5, 0.5018, 0.9996], ["Si", 0.664, 0.8378, 0.0023], ["Si", 0.5053, 0.0144, 0.9971], ["Si", 0.672, 0.3425, 0.0015], ["Si", 0.834, 0.6766, 0.9991], ["Si", 0.8338, 0.1692, 0.9995], ["C", 0.1684, 0.6713, 0.0141], ["C", 0.3355, 0.0057, 0.0116], ["C", 0.1655, 0.1728, 0.013], ["C", 0.3337, 0.5049, 0.012], ["C", 0.5009, 0.8447, 0.013], ["C", 0.5012, 0.3373, 0.0136], ["C", 0.6648, 0.6692, 0.0131], ["C", 0.8341, 0.0047, 0.0141], ["C", 0.6699, 0.1729, 0.0127], ["C", 0.8377, 0.5104, 0.0125], ["C", 0.0028, 0.8393, 0.0124], ["C", 0.9985, 0.3386, 0.0118], ["Si", 0.1666, 0.6672, 0.0521], ["Si", 0.3341, 0.0005, 0.0512], ["Si", 0.1662, 0.1677, 0.0519], ["Si", 0.3332, 0.5006, 0.0515], ["Si", 0.4997, 0.836, 0.0519], ["Si", 0.5001, 0.334, 0.0522], ["Si", 0.6662, 0.6665, 0.052], ["Si", 0.8337, 0.0011, 0.0524], ["Si", 0.6669, 0.1669, 0.0518], ["Si", 0.8348, 0.5025, 0.0516], ["Si", 0.0006, 0.8341, 0.0515], ["Si", 0.9997, 0.3344, 0.0514], ["C", 0.1667, 0.5, 0.0649], ["C", 0.3333, 0.8333, 0.0649], ["C", 0.1667, 1.0, 0.0649], ["C", 0.3333, 0.3333, 0.0649], ["C", 0.5, 0.6667, 0.0649], ["C", 0.5, 0.1667, 0.0649], ["C", 0.6667, 0.5, 0.0649], ["C", 0.8333, 0.8333, 0.0649], ["C", 0.6667, 1.0, 0.0649], ["C", 0.8333, 0.3333, 0.0649], ["C", 0.0, 0.6667, 0.0649], ["C", 0.0, 0.1667, 0.0649], ["Si", 0.1667, 0.5, 0.1041], ["Si", 0.3333, 0.8333, 0.1041], ["Si", 0.1667, 1.0, 0.1041], ["Si", 0.3333, 0.3333, 0.1041], ["Si", 0.5, 0.6667, 0.1041], ["Si", 0.5, 0.1667, 0.1041], ["Si", 0.6667, 0.5, 0.1041], ["Si", 0.8333, 0.8333, 0.1041], ["Si", 0.6667, 1.0, 0.1041], ["Si", 0.8333, 0.3333, 0.1041], ["Si", 0.0, 0.6667, 0.1041], ["Si", 0.0, 0.1667, 0.1041], ["C", 0.1667, 0.6667, 0.1171], ["C", 0.3333, 0.0, 0.1171], ["C", 0.1667, 0.1667, 0.1171], ["C", 0.3333, 0.5, 0.1171], ["C", 0.5, 0.8333, 0.1171], ["C", 0.5, 0.3333, 0.1171], ["C", 0.6667, 0.6667, 0.1171], ["C", 0.8333, 0.0, 0.1171], ["C", 0.6667, 0.1667, 0.1171], ["C", 0.8333, 0.5, 0.1171], ["C", 0.0, 0.8333, 0.1171], ["C", 0.0, 0.3333, 0.1171], ["Si", 0.1667, 0.6667, 0.1561], ["Si", 0.3333, 0.0, 0.1561], ["Si", 0.1667, 0.1667, 0.1561], ["Si", 0.3333, 0.5, 0.1561], ["Si", 0.5, 0.8333, 0.1561], ["Si", 0.5, 0.3333, 0.1561], ["Si", 0.6667, 0.6667, 0.1561], ["Si", 0.8333, 0.0, 0.1561], ["Si", 0.6667, 0.1667, 0.1561], ["Si", 0.8333, 0.5, 0.1561], ["Si", 0.0, 0.8333, 0.1561], ["Si", 0.0, 0.3333, 0.1561], ["C", 1.0, 0.5, 0.169], ["C", 0.1667, 0.8333, 0.169], ["C", 0.0, 0.0, 0.169], ["C", 0.1667, 0.3333, 0.169], ["C", 0.3333, 0.6667, 0.169], ["C", 0.3333, 0.1667, 0.169], ["C", 0.5, 0.5, 0.169], ["C", 0.6667, 0.8333, 0.169], ["C", 0.5, 1.0, 0.169], ["C", 0.6667, 0.3333, 0.169], ["C", 0.8333, 0.6667, 0.169], ["C", 0.8333, 0.1667, 0.169], ["Si", 1.0, 0.5, 0.2081], ["Si", 0.1667, 0.8333, 0.2081], ["Si", 0.0, 0.0, 0.2081], ["Si", 0.1667, 0.3333, 0.2081], ["Si", 0.3333, 0.6667, 0.2081], ["Si", 0.3333, 0.1667, 0.2081], ["Si", 0.5, 0.5, 0.2081], ["Si", 0.6667, 0.8333, 0.2081], ["Si", 0.5, 1.0, 0.2081], ["Si", 0.6667, 0.3333, 0.2081], ["Si", 0.8333, 0.6667, 0.2081], ["Si", 0.8333, 0.1667, 0.2081], ["C", 0.1667, 0.6667, 0.2211], ["C", 0.3333, 0.0, 0.2211], ["C", 0.1667, 0.1667, 0.2211], ["C", 0.3333, 0.5, 0.2211], ["C", 0.5, 0.8333, 0.2211], ["C", 0.5, 0.3333, 0.2211], ["C", 0.6667, 0.6667, 0.2211], ["C", 0.8333, 0.0, 0.2211], ["C", 0.6667, 0.1667, 0.2211], ["C", 0.8333, 0.5, 0.2211], ["C", 0.0, 0.8333, 0.2211], ["C", 0.0, 0.3333, 0.2211], ["H", 0.1667, 0.6667, 0.2433], ["H", 0.3333, 0.0, 0.2433], ["H", 0.1667, 0.1667, 0.2433], ["H", 0.3333, 0.5, 0.2433], ["H", 0.5, 0.8333, 0.2433], ["H", 0.5, 0.3333, 0.2433], ["H", 0.6667, 0.6667, 0.2433], ["H", 0.8333, 0.0, 0.2433], ["H", 0.6667, 0.1667, 0.2433], ["H", 0.8333, 0.5, 0.2433], ["H", 0.0, 0.8333, 0.2433], ["H", 0.0, 0.3333, 0.2433], ["O", 0.6564, 0.9793, 0.6409], ["Ge", 0.6217, 0.4648, 0.7018], ["O", 0.701, 0.5667, 0.9175], ["O", 0.3474, 0.7794, 0.7771], ["O", 0.2646, 0.8054, 0.6491], ["O", 0.2969, 0.0415, 0.7331], ["O", 0.1583, 0.0266, 0.8247], ["O", 0.7997, 0.1556, 0.5989], ["O", 0.2869, 0.0703, 0.6762], ["O", 0.2157, 0.7698, 0.9155], ["O", 0.5768, 0.4241, 0.6386], ["O", 0.9854, 0.8199, 0.9166], ["O", 0.1658, 0.512, 0.7533], ["Ge", 0.4108, 0.3311, 0.9448], ["O", 0.3162, 0.8701, 0.8313], ["Ge", 0.2398, 0.5977, 0.7849], ["O", 0.8643, 0.5492, 0.7745], ["O", 0.5032, 0.9759, 0.599], ["Ge", 0.3484, 0.1678, 0.7069], ["O", 0.0818, 0.1593, 0.6656], ["O", 0.0392, 0.2827, 0.9115], ["Si", 0.1746, 0.3854, 0.9331], ["O", 0.0817, 0.0625, 0.7702], ["O", 0.3986, 0.1955, 0.6026], ["Ge", 0.6375, 0.6011, 0.6234], ["Ge", 0.6753, 0.2043, 0.7982], ["Ge", 0.8981, 0.9676, 0.7833], ["O", 0.5885, 0.0173, 0.8019], ["O", 0.7954, 0.6561, 0.6002], ["O", 0.1026, 0.5445, 0.8102], ["O", 0.3959, 0.7135, 0.6878], ["Ge", 0.5195, 0.2931, 0.849], ["Ge", 0.8172, 0.737, 0.9318], ["O", 0.115, 0.9479, 0.632], ["Ge", 0.8155, 0.9052, 0.7255], ["O", 0.1041, 0.8093, 0.7651], ["O", 0.6513, 0.4829, 0.7375], ["Si", 0.1352, 0.8052, 0.6311], ["O", 0.0684, 0.1481, 0.8672], ["Ge", 0.0461, 0.3956, 0.6253], ["O", 0.3248, 0.1815, 0.9672], ["Ge", 0.2482, 0.9683, 0.8484], ["O", 0.8259, 0.1488, 0.9646], ["Ge", 0.19, 0.6751, 0.9478], ["O", 0.1323, 0.2958, 0.8172], ["O", 0.1753, 0.5108, 0.6487], ["O", 0.3418, 0.6976, 0.9674], ["Ge", 0.9981, 0.3659, 0.8209], ["O", 0.9516, 0.0781, 0.717], ["Ge", 0.0924, 0.2214, 0.7001], ["O", 0.6397, 0.2463, 0.7653], ["Ge", 0.2059, 0.9993, 0.7645], ["O", 0.4988, 0.5183, 0.5978], ["O", 0.7863, 0.8844, 0.9229], ["Ge", 0.5288, 0.8375, 0.6179], ["O", 0.0251, 0.5308, 0.9652], ["O", 0.8776, 0.4002, 0.7285], ["O", 0.5307, 0.2763, 0.6987], ["O", 0.519, 0.6902, 0.6414], ["Ge", 0.7507, 0.4491, 0.9011], ["O", 0.9896, 0.6663, 0.6436], ["O", 0.204, 0.5419, 0.9264], ["O", 0.1607, 0.8015, 0.5987], ["Ge", 0.1126, 0.0135, 0.6647], ["Ge", 0.0604, 0.11, 0.8326], ["O", 0.3632, 0.6945, 0.6002], ["Ge", 0.0643, 0.4916, 0.7231], ["O", 0.6783, 0.3547, 0.5962], ["O", 0.6893, 0.8459, 0.6988], ["O", 0.9852, 0.8616, 0.6837], ["O", 0.743, 0.291, 0.9162], ["O", 0.9335, 0.5562, 0.8905], ["Ge", 0.2313, 0.6581, 0.6714], ["O", 0.6361, 0.2888, 0.8243], ["O", 0.4972, 0.4883, 0.9657], ["Si", 0.7337, 0.1474, 0.6305], ["O", 0.3532, 0.0524, 0.787], ["Ge", 0.063, 0.7389, 0.898], ["O", 0.7484, 0.7142, 0.6511], ["O", 0.8907, 0.27, 0.6438], ["O", 0.6383, 0.4145, 0.8722], ["O", 0.9833, 0.0066, 0.9665], ["Si", 0.5557, 0.2878, 0.6202], ["Ge", 0.0818, 0.315, 0.877], ["O", 0.135, 0.329, 0.6027], ["O", 0.7729, 0.9526, 0.7583], ["O", 0.8561, 0.7922, 0.7925], ["Ge", 0.5522, 0.7081, 0.6786], ["O", 0.2519, 0.4575, 0.8633], ["Ge", 0.8823, 0.6922, 0.6677], ["O", 0.2626, 0.2683, 0.7137], ["O", 0.7951, 0.5369, 0.6874], ["O", 0.3618, 0.5564, 0.8029], ["O", 0.6113, 0.1936, 0.6368], ["O", 0.8954, 0.0418, 0.8154], ["Ge", 0.3134, 0.4374, 0.8309], ["O", 0.8638, 0.2742, 0.797], ["O", 0.1537, 0.3343, 0.9652], ["O", 0.8658, 0.7748, 0.7341], ["Ge", 0.611, 0.2154, 0.9432], ["O", 0.1159, 0.6377, 0.6997], ["O", 0.1079, 0.8387, 0.8672], ["Ge", 0.8196, 0.9865, 0.9532], ["O", 0.0868, 0.3786, 0.7002], ["O", 0.4277, 0.3679, 0.8309], ["Ge", 0.3999, 0.9258, 0.7992], ["O", 0.5253, 0.0498, 0.9626], ["O", 0.3033, 0.3575, 0.9215], ["Ge", 0.7567, 0.4138, 0.7509], ["O", 0.6644, 0.8464, 0.9689], ["O", 0.0012, 0.4896, 0.6003], ["O", 0.3926, 0.1249, 0.8629], ["O", 0.9536, 0.3312, 0.8556], ["O", 0.6646, 0.8261, 0.5975], ["O", 0.519, 0.5382, 0.6899], ["O", 0.6824, 0.3528, 0.968], ["Ge", 0.9147, 0.7255, 0.7657], ["O", 0.4957, 0.2604, 0.9244], ["O", 0.8291, 0.6902, 0.9659], ["O", 0.1715, 0.8195, 0.9659]]}, "structure_after_r2scan": {"lattice_angstrom": [[9.228, 5.328, 0.0], [-9.228, 5.328, 0.0], [0.0, 0.0, 48.395]], "sites_fractional": [["Si", 0.0017, 0.4966, 0.5668], ["Si", 0.1687, 0.8264, 0.5665], ["Si", 0.002, 0.9991, 0.561], ["Si", 0.1604, 0.3323, 0.5688], ["Si", 0.3394, 0.6696, 0.5673], ["Si", 0.35, 0.171, 0.5695], ["Si", 0.4989, 0.5017, 0.5651], ["Si", 0.6659, 0.828, 0.5644], ["Si", 0.5004, 0.9929, 0.5662], ["Si", 0.6705, 0.3362, 0.5636], ["Si", 0.8236, 0.6596, 0.5672], ["Si", 0.8258, 0.1645, 0.566], ["C", 0.1687, 0.6629, 0.5533], ["C", 0.3335, 0.9983, 0.5548], ["C", 0.1734, 0.1679, 0.5573], ["C", 0.3281, 0.4964, 0.5542], ["C", 0.5024, 0.8315, 0.5517], ["C", 0.5015, 0.3352, 0.5525], ["C", 0.6659, 0.6646, 0.5515], ["C", 0.8349, 0.9999, 0.5535], ["C", 0.6627, 0.164, 0.5523], ["C", 0.8388, 0.5028, 0.553], ["C", 0.9987, 0.8292, 0.5551], ["C", 0.9964, 0.3283, 0.5535], ["Si", 0.1676, 0.6656, 0.5145], ["Si", 0.3341, 0.0002, 0.515], ["Si", 0.1688, 0.1677, 0.5146], ["Si", 0.3315, 0.4996, 0.5149], ["Si", 0.4997, 0.8324, 0.5138], ["Si", 0.4998, 0.3332, 0.5141], ["Si", 0.666, 0.6656, 0.5136], ["Si", 0.8332, 0.0001, 0.5136], ["Si", 0.6657, 0.166, 0.5139], ["Si", 0.8347, 0.5009, 0.5143], ["Si", 0.9992, 0.8317, 0.5142], ["Si", 0.9995, 0.3331, 0.5146], ["C", 0.1667, 0.5, 0.5013], ["C", 0.3333, 0.8333, 0.5013], ["C", 0.1667, 1.0, 0.5013], ["C", 0.3333, 0.3333, 0.5013], ["C", 0.5, 0.6667, 0.5013], ["C", 0.5, 0.1667, 0.5013], ["C", 0.6667, 0.5, 0.5013], ["C", 0.8333, 0.8333, 0.5013], ["C", 0.6667, 1.0, 0.5013], ["C", 0.8333, 0.3333, 0.5013], ["C", 0.0, 0.6667, 0.5013], ["C", 0.0, 0.1667, 0.5013], ["Si", 0.1667, 0.5, 0.4622], ["Si", 0.3333, 0.8333, 0.4622], ["Si", 0.1667, 1.0, 0.4622], ["Si", 0.3333, 0.3333, 0.4622], ["Si", 0.5, 0.6667, 0.4622], ["Si", 0.5, 0.1667, 0.4622], ["Si", 0.6667, 0.5, 0.4622], ["Si", 0.8333, 0.8333, 0.4622], ["Si", 0.6667, 1.0, 0.4622], ["Si", 0.8333, 0.3333, 0.4622], ["Si", 0.0, 0.6667, 0.4622], ["Si", 0.0, 0.1667, 0.4622], ["C", 0.1667, 0.6667, 0.4492], ["C", 0.3333, 0.0, 0.4492], ["C", 0.1667, 0.1667, 0.4492], ["C", 0.3333, 0.5, 0.4492], ["C", 0.5, 0.8333, 0.4492], ["C", 0.5, 0.3333, 0.4492], ["C", 0.6667, 0.6667, 0.4492], ["C", 0.8333, 0.0, 0.4492], ["C", 0.6667, 0.1667, 0.4492], ["C", 0.8333, 0.5, 0.4492], ["C", 0.0, 0.8333, 0.4492], ["C", 0.0, 0.3333, 0.4492], ["Si", 0.1667, 0.6667, 0.4102], ["Si", 0.3333, 0.0, 0.4102], ["Si", 0.1667, 0.1667, 0.4102], ["Si", 0.3333, 0.5, 0.4102], ["Si", 0.5, 0.8333, 0.4102], ["Si", 0.5, 0.3333, 0.4102], ["Si", 0.6667, 0.6667, 0.4102], ["Si", 0.8333, 0.0, 0.4102], ["Si", 0.6667, 0.1667, 0.4102], ["Si", 0.8333, 0.5, 0.4102], ["Si", 0.0, 0.8333, 0.4102], ["Si", 0.0, 0.3333, 0.4102], ["C", 1.0, 0.5, 0.3973], ["C", 0.1667, 0.8333, 0.3973], ["C", 0.0, 0.0, 0.3973], ["C", 0.1667, 0.3333, 0.3973], ["C", 0.3333, 0.6667, 0.3973], ["C", 0.3333, 0.1667, 0.3973], ["C", 0.5, 0.5, 0.3973], ["C", 0.6667, 0.8333, 0.3973], ["C", 0.5, 1.0, 0.3973], ["C", 0.6667, 0.3333, 0.3973], ["C", 0.8333, 0.6667, 0.3973], ["C", 0.8333, 0.1667, 0.3973], ["Si", 1.0, 0.5, 0.3582], ["Si", 0.1667, 0.8333, 0.3582], ["Si", 0.0, 0.0, 0.3582], ["Si", 0.1667, 0.3333, 0.3582], ["Si", 0.3333, 0.6667, 0.3582], ["Si", 0.3333, 0.1667, 0.3582], ["Si", 0.5, 0.5, 0.3582], ["Si", 0.6667, 0.8333, 0.3582], ["Si", 0.5, 1.0, 0.3582], ["Si", 0.6667, 0.3333, 0.3582], ["Si", 0.8333, 0.6667, 0.3582], ["Si", 0.8333, 0.1667, 0.3582], ["C", 0.1667, 0.6667, 0.3451], ["C", 0.3333, 0.0, 0.3451], ["C", 0.1667, 0.1667, 0.3451], ["C", 0.3333, 0.5, 0.3451], ["C", 0.5, 0.8333, 0.3451], ["C", 0.5, 0.3333, 0.3451], ["C", 0.6667, 0.6667, 0.3451], ["C", 0.8333, 0.0, 0.3451], ["C", 0.6667, 0.1667, 0.3451], ["C", 0.8333, 0.5, 0.3451], ["C", 0.0, 0.8333, 0.3451], ["C", 0.0, 0.3333, 0.3451], ["H", 0.1667, 0.6667, 0.323], ["H", 0.3333, 0.0, 0.323], ["H", 0.1667, 0.1667, 0.323], ["H", 0.3333, 0.5, 0.323], ["H", 0.5, 0.8333, 0.323], ["H", 0.5, 0.3333, 0.323], ["H", 0.6667, 0.6667, 0.323], ["H", 0.8333, 0.0, 0.323], ["H", 0.6667, 0.1667, 0.323], ["H", 0.8333, 0.5, 0.323], ["H", 0.0, 0.8333, 0.323], ["H", 0.0, 0.3333, 0.323], ["Si", 0.0024, 0.5057, 0.9993], ["Si", 0.1674, 0.83, 0.9991], ["Si", 0.9989, 0.0004, 0.0007], ["Si", 0.1637, 0.3339, 0.9997], ["Si", 0.3335, 0.6704, 0.0006], ["Si", 0.3315, 0.1685, 0.0008], ["Si", 0.4993, 0.4979, 0.0002], ["Si", 0.6622, 0.8325, 0.0025], ["Si", 0.5019, 0.007, 0.9984], ["Si", 0.6699, 0.3369, 0.0017], ["Si", 0.8326, 0.6715, 0.9988], ["Si", 0.8318, 0.1634, 0.9997], ["C", 0.1669, 0.6666, 0.0142], ["C", 0.3332, 0.0012, 0.0119], ["C", 0.1648, 0.1682, 0.013], ["C", 0.3328, 0.5004, 0.0123], ["C", 0.4984, 0.8383, 0.0131], ["C", 0.5004, 0.3333, 0.0137], ["C", 0.6644, 0.6655, 0.0131], ["C", 0.8326, 0.9999, 0.0141], ["C", 0.6683, 0.168, 0.0129], ["C", 0.8352, 0.5056, 0.0125], ["C", 0.0013, 0.8346, 0.0122], ["C", 0.997, 0.3337, 0.0118], ["Si", 0.1665, 0.6665, 0.0522], ["Si", 0.3334, 0.9997, 0.0514], ["Si", 0.1661, 0.1668, 0.052], ["Si", 0.333, 0.4998, 0.0516], ["Si", 0.4991, 0.8348, 0.052], ["Si", 0.5, 0.3333, 0.0523], ["Si", 0.6663, 0.6658, 0.052], ["Si", 0.8335, 0.0004, 0.0524], ["Si", 0.6669, 0.1662, 0.0519], ["Si", 0.8343, 0.5018, 0.0517], ["Si", 0.0003, 0.8332, 0.0515], ["Si", 0.9992, 0.3333, 0.0515], ["C", 0.1667, 0.5, 0.0649], ["C", 0.3333, 0.8333, 0.0649], ["C", 0.1667, 1.0, 0.0649], ["C", 0.3333, 0.3333, 0.0649], ["C", 0.5, 0.6667, 0.0649], ["C", 0.5, 0.1667, 0.0649], ["C", 0.6667, 0.5, 0.0649], ["C", 0.8333, 0.8333, 0.0649], ["C", 0.6667, 1.0, 0.0649], ["C", 0.8333, 0.3333, 0.0649], ["C", 0.0, 0.6667, 0.0649], ["C", 0.0, 0.1667, 0.0649], ["Si", 0.1667, 0.5, 0.1041], ["Si", 0.3333, 0.8333, 0.1041], ["Si", 0.1667, 1.0, 0.1041], ["Si", 0.3333, 0.3333, 0.1041], ["Si", 0.5, 0.6667, 0.1041], ["Si", 0.5, 0.1667, 0.1041], ["Si", 0.6667, 0.5, 0.1041], ["Si", 0.8333, 0.8333, 0.1041], ["Si", 0.6667, 1.0, 0.1041], ["Si", 0.8333, 0.3333, 0.1041], ["Si", 0.0, 0.6667, 0.1041], ["Si", 0.0, 0.1667, 0.1041], ["C", 0.1667, 0.6667, 0.1171], ["C", 0.3333, 0.0, 0.1171], ["C", 0.1667, 0.1667, 0.1171], ["C", 0.3333, 0.5, 0.1171], ["C", 0.5, 0.8333, 0.1171], ["C", 0.5, 0.3333, 0.1171], ["C", 0.6667, 0.6667, 0.1171], ["C", 0.8333, 0.0, 0.1171], ["C", 0.6667, 0.1667, 0.1171], ["C", 0.8333, 0.5, 0.1171], ["C", 0.0, 0.8333, 0.1171], ["C", 0.0, 0.3333, 0.1171], ["Si", 0.1667, 0.6667, 0.1561], ["Si", 0.3333, 0.0, 0.1561], ["Si", 0.1667, 0.1667, 0.1561], ["Si", 0.3333, 0.5, 0.1561], ["Si", 0.5, 0.8333, 0.1561], ["Si", 0.5, 0.3333, 0.1561], ["Si", 0.6667, 0.6667, 0.1561], ["Si", 0.8333, 0.0, 0.1561], ["Si", 0.6667, 0.1667, 0.1561], ["Si", 0.8333, 0.5, 0.1561], ["Si", 0.0, 0.8333, 0.1561], ["Si", 0.0, 0.3333, 0.1561], ["C", 1.0, 0.5, 0.169], ["C", 0.1667, 0.8333, 0.169], ["C", 0.0, 0.0, 0.169], ["C", 0.1667, 0.3333, 0.169], ["C", 0.3333, 0.6667, 0.169], ["C", 0.3333, 0.1667, 0.169], ["C", 0.5, 0.5, 0.169], ["C", 0.6667, 0.8333, 0.169], ["C", 0.5, 1.0, 0.169], ["C", 0.6667, 0.3333, 0.169], ["C", 0.8333, 0.6667, 0.169], ["C", 0.8333, 0.1667, 0.169], ["Si", 1.0, 0.5, 0.2081], ["Si", 0.1667, 0.8333, 0.2081], ["Si", 0.0, 0.0, 0.2081], ["Si", 0.1667, 0.3333, 0.2081], ["Si", 0.3333, 0.6667, 0.2081], ["Si", 0.3333, 0.1667, 0.2081], ["Si", 0.5, 0.5, 0.2081], ["Si", 0.6667, 0.8333, 0.2081], ["Si", 0.5, 1.0, 0.2081], ["Si", 0.6667, 0.3333, 0.2081], ["Si", 0.8333, 0.6667, 0.2081], ["Si", 0.8333, 0.1667, 0.2081], ["C", 0.1667, 0.6667, 0.2211], ["C", 0.3333, 0.0, 0.2211], ["C", 0.1667, 0.1667, 0.2211], ["C", 0.3333, 0.5, 0.2211], ["C", 0.5, 0.8333, 0.2211], ["C", 0.5, 0.3333, 0.2211], ["C", 0.6667, 0.6667, 0.2211], ["C", 0.8333, 0.0, 0.2211], ["C", 0.6667, 0.1667, 0.2211], ["C", 0.8333, 0.5, 0.2211], ["C", 0.0, 0.8333, 0.2211], ["C", 0.0, 0.3333, 0.2211], ["H", 0.1667, 0.6667, 0.2433], ["H", 0.3333, 0.0, 0.2433], ["H", 0.1667, 0.1667, 0.2433], ["H", 0.3333, 0.5, 0.2433], ["H", 0.5, 0.8333, 0.2433], ["H", 0.5, 0.3333, 0.2433], ["H", 0.6667, 0.6667, 0.2433], ["H", 0.8333, 0.0, 0.2433], ["H", 0.6667, 0.1667, 0.2433], ["H", 0.8333, 0.5, 0.2433], ["H", 0.0, 0.8333, 0.2433], ["H", 0.0, 0.3333, 0.2433], ["O", 0.6542, 0.9746, 0.6411], ["Ge", 0.6295, 0.4592, 0.7011], ["O", 0.6869, 0.5447, 0.9174], ["O", 0.2988, 0.7162, 0.7786], ["O", 0.2612, 0.7813, 0.6511], ["O", 0.3546, 0.1346, 0.7426], ["O", 0.1402, 0.9759, 0.8278], ["O", 0.7994, 0.151, 0.5989], ["O", 0.266, 0.0295, 0.6877], ["O", 0.1979, 0.7489, 0.916], ["O", 0.5789, 0.4215, 0.6386], ["O", 0.9654, 0.7905, 0.9116], ["O", 0.1412, 0.451, 0.7521], ["Ge", 0.417, 0.3297, 0.9454], ["O", 0.3317, 0.8485, 0.8325], ["Ge", 0.2076, 0.5314, 0.7845], ["O", 0.9243, 0.556, 0.7577], ["O", 0.5034, 0.9728, 0.5994], ["Ge", 0.3528, 0.1821, 0.7084], ["O", 0.074, 0.1257, 0.6648], ["O", 0.0379, 0.2493, 0.9136], ["Si", 0.1725, 0.3707, 0.9337], ["O", 0.0841, 0.0573, 0.7738], ["O", 0.3996, 0.1929, 0.6027], ["Ge", 0.6394, 0.5976, 0.6228], ["Ge", 0.6532, 0.1558, 0.8005], ["Ge", 0.898, 0.9341, 0.782], ["O", 0.5593, 0.9741, 0.7906], ["O", 0.7972, 0.6531, 0.6003], ["O", 0.0675, 0.477, 0.8091], ["O", 0.3847, 0.6876, 0.69], ["Ge", 0.4936, 0.2343, 0.8524], ["Ge", 0.8081, 0.7189, 0.9309], ["O", 0.1362, 0.9386, 0.6355], ["Ge", 0.8077, 0.8912, 0.723], ["O", 0.1147, 0.8431, 0.7439], ["O", 0.6438, 0.4453, 0.7371], ["Si", 0.1407, 0.7893, 0.6316], ["O", 0.0255, 0.0834, 0.8697], ["Ge", 0.0448, 0.3851, 0.6247], ["O", 0.3302, 0.1784, 0.9672], ["Ge", 0.2357, 0.9185, 0.8502], ["O", 0.8205, 0.1378, 0.9648], ["Ge", 0.1814, 0.6599, 0.9484], ["O", 0.1022, 0.2288, 0.8193], ["O", 0.1719, 0.4887, 0.6497], ["O", 0.3348, 0.6815, 0.9672], ["Ge", 0.9755, 0.3044, 0.8233], ["O", 0.9776, 0.0444, 0.7178], ["Ge", 0.0824, 0.1984, 0.6978], ["O", 0.654, 0.2824, 0.7778], ["Ge", 0.2096, 0.0069, 0.762], ["O", 0.4981, 0.5161, 0.5982], ["O", 0.7853, 0.8721, 0.9232], ["Ge", 0.5287, 0.8334, 0.6178], ["O", 0.0176, 0.522, 0.9658], ["O", 0.8467, 0.3251, 0.7303], ["O", 0.5207, 0.2768, 0.6928], ["O", 0.5213, 0.6888, 0.6421], ["Ge", 0.7251, 0.4132, 0.9027], ["O", 0.9903, 0.6485, 0.6421], ["O", 0.1842, 0.5194, 0.9264], ["O", 0.165, 0.7975, 0.5991], ["Ge", 0.1131, 0.9858, 0.6683], ["Ge", 0.0284, 0.0423, 0.8355], ["O", 0.3636, 0.6908, 0.6006], ["Ge", 0.0338, 0.4434, 0.7232], ["O", 0.6798, 0.3512, 0.5965], ["O", 0.6826, 0.861, 0.6972], ["O", 0.9823, 0.828, 0.6845], ["O", 0.7313, 0.2591, 0.917], ["O", 0.9095, 0.5131, 0.8924], ["Ge", 0.2211, 0.6313, 0.6732], ["O", 0.5877, 0.1735, 0.8318], ["O", 0.5001, 0.4856, 0.9662], ["Si", 0.732, 0.142, 0.6303], ["O", 0.3105, 0.9921, 0.7885], ["Ge", 0.0415, 0.6948, 0.8976], ["O", 0.7507, 0.7033, 0.6511], ["O", 0.8897, 0.2624, 0.6437], ["O", 0.6223, 0.3725, 0.8718], ["O", 0.9817, 0.0001, 0.9668], ["Si", 0.5563, 0.2842, 0.6202], ["Ge", 0.066, 0.2615, 0.8788], ["O", 0.1344, 0.32, 0.6026], ["O", 0.777, 0.9333, 0.7573], ["O", 0.885, 0.7637, 0.7835], ["Ge", 0.55, 0.7063, 0.679], ["O", 0.2378, 0.3906, 0.8635], ["Ge", 0.8795, 0.669, 0.6659], ["O", 0.2613, 0.2801, 0.7091], ["O", 0.8001, 0.5172, 0.6869], ["O", 0.3278, 0.4876, 0.8024], ["O", 0.6114, 0.1904, 0.6372], ["O", 0.868, 0.9623, 0.8165], ["Ge", 0.2899, 0.3688, 0.8303], ["O", 0.834, 0.1962, 0.8019], ["O", 0.1548, 0.3257, 0.9659], ["O", 0.817, 0.7318, 0.7275], ["Ge", 0.6063, 0.1961, 0.9448], ["O", 0.1016, 0.5998, 0.7017], ["O", 0.0953, 0.7668, 0.8644], ["Ge", 0.8176, 0.9762, 0.9533], ["O", 0.04, 0.3316, 0.6976], ["O", 0.4107, 0.3064, 0.83], ["Ge", 0.3733, 0.876, 0.7976], ["O", 0.5169, 0.0334, 0.9636], ["O", 0.3083, 0.3545, 0.9222], ["Ge", 0.759, 0.3912, 0.7511], ["O", 0.6622, 0.8386, 0.9691], ["O", 0.0056, 0.4859, 0.6006], ["O", 0.3559, 0.0771, 0.8683], ["O", 0.9417, 0.2888, 0.8584], ["O", 0.665, 0.8223, 0.5979], ["O", 0.5401, 0.5524, 0.6937], ["O", 0.6789, 0.3398, 0.9681], ["Ge", 0.9341, 0.7213, 0.7519], ["O", 0.5039, 0.2593, 0.925], ["O", 0.8293, 0.6821, 0.9652], ["O", 0.1717, 0.8108, 0.9662]]}, "definitions": "The barrier for holes is the channel's valence edge less the insulator's, and that for electrons is the insulator's conduction edge less the channel's. By our own rule, the glass's valence edge passes over one filled level for every 20 anions, which in oxides usually puts it 0.2 to 0.7 eV under the highest, and with nitrogen can put it further. Its conduction edge passes over up to as many empty levels that are spread over fewer than ten atoms.", "run_times": ["r²SCAN and HSE06 on the channel's crystal (8 atoms): 8 s on 16 vCPUs (Intel Xeon).", "melt, quench and vibrations of the glass with PET-MAD, 6 runs (114 atoms): 1,705 to 5,040 s each on 4 vCPUs (AMD EPYC, Intel Xeon).", "r²SCAN relaxation of the glass in the DFT code, 6 runs (114 atoms): 172 to 354 s each on 16 vCPUs (AMD EPYC, Intel Xeon).", "levels of the glass in the DFT code, once with HSE06 and twice with dielectric-dependent PBE0, 6 runs (114 atoms): 438 to 730 s each on 16 vCPUs (AMD EPYC, Intel Xeon).", "melt and quench of the insulator on the channel with PET-MAD, 10 runs (288 atoms): 1,258 to 2,135 s each on 16 vCPUs (AMD EPYC).", "r²SCAN relaxation of the stack in the DFT code, 10 runs (384 atoms): 231 to 1,020 s each on 16 vCPUs (Intel Xeon)."]}